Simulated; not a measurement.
{"layers_of": "BH", "formula": "BH", "series": "Only the coverage changes.", "face": "Ru(0001)", "about": "Part of a network of reactions for the thermal atomic layer deposition of Ru on itself. The slab was cut from the crystal at rev-vdW-DF2's lattice (a = 2.711, c = 4.276 Å), and is 6.4 Å thick, with its lowest 50% of atoms held. In rev-vdW-DF2's tests of this slab with Cl, CO and an adatom, a finer k-mesh than the energies' moved an energy of adsorption by up to 0.01 eV (0.5%), a wider cell (where the site was the same) by 0.01 eV (0.6%), and more held layers by 0.07 eV (3.3%), where the percentages are of those energies' mean size.", "method": "Plane-wave PAW DFT in our DFT code. rev-vdW-DF2 made the structures and vibrations, from starts that learned potentials proposed, and r²SCAN+rVV10, optB88-vdW and RPBE are single points on those structures. optB88-vdW is close kin to rev-vdW-DF2, so their agreement shows little. RPBE has no dispersion, so it binds large fragments too weakly, to the slab and to each other. A star marks what is adsorbed. Energies are electronic, with no zero-point energy unless they say so. PET-MAD ran with D3 dispersion. The slab is Ru64, with its lowest 32 atoms held, in a cell of 1.02 nm² by 22.5 Å, with a dipole correction. Its k-mesh is 2×2 shifted for structures and 3×3 shifted for energies, which are extrapolated from a Gaussian smearing of 0.2 eV. Each energy had a search for lower electronic states. rev-vdW-DF2's also tested for a magnet, and the other methods have spin only where it found one. Each layer is the lowest that was found with every copy whole and touching the slab, and with no atom of the slab over about 1.8 Å from its site. It has to repeat with the cell, so an order that doesn't fit is missed. Copies may not come within bonding distance, of about 1.25 single bonds, except by metal, Si or B atoms, or as bare P. Nothing here tests a layer against breaking up, or against a compound of the film.", "known_errors": ["Against 9 binding energies of H, O and small molecules on Ru, Rh and Ir, derived from measurements, the mean absolute error was 0.33 eV (29% of the mean size) in rev-vdW-DF2, 0.49 (43%) in r²SCAN+rVV10, 0.33 (29%) in optB88-vdW and 0.29 (25%) in RPBE. In rev-vdW-DF2, all of them were too strong. RPBE's error is mostly that of NH₃ and two alkanes, which it binds too weakly or not at all. In rev-vdW-DF2, 7 differences between them of over 0.2 eV (0.61 on average) were 25% off, and 100% had the right sign. So rev-vdW-DF2 missed our pass mark (0.2 eV and 25%, with differences under 50% off and 85% right in sign). Trends between faces are barely tested. No measured case had a halogen, a precursor or a large ligand, or was on Mo or a compound.", "Against the 7 densest layers seen in vacuum on Ru and Rh, the mean absolute error was 0.10 of a layer (17% of the mean size) in rev-vdW-DF2, 0.14 (23%) in r²SCAN+rVV10, 0.10 (17%) in optB88-vdW and 0.08 (14%) in RPBE. Ours end where one more molecule binds by under 30 kT, partly at assumed temperatures, and Cl's and Br's were 56% and 31% too dense in rev-vdW-DF2, though slow sticking may limit the measured ones. Against 2 measured falls of binding with coverage on Ru, the mean absolute error was 0.18 eV (41% of the mean size) in rev-vdW-DF2, 0.15 (34%) in r²SCAN+rVV10, 0.18 (40%) in optB88-vdW and 0.07 (16%) in RPBE. So rev-vdW-DF2 met our pass mark (20% in the layers, and 0.2 eV and 50% in the falls). No measured case was of a large ligand, or on Mo or a compound.", "For 42 random fragments and faces, a search twice as long from another seed differed by 0.010 eV a copy on average over 216 counts (4% of their mean change with coverage), and 0.24 at worst, where no atom of the slab had moved by over 0.8 Å. Where one had, it was 0.037 eV a copy on average over 69 counts (11% of their mean change with coverage), and 0.23 at worst.", "In 54 random cases with no spin in the narrower cells, VASP's r²SCAN+rVV10 gave the changes in a copy's mean energy with coverage within 0.011 eV of this program's on average (2.4% of their mean size), and 0.05 eV at worst."], "search": "At each count the learned potential PET-MAD began 80 to 96 relaxations, of ordered and random arrangements and of changes to the lowest. Another learned potential also ranked the lowest, with short anneals. DFT relaxed up to 4 of each count, and a lower one may exist.", "reaction": "BH3(g) → BH* + H2(g)", "how_to_read": "A further copy's energy is the mean for those added since the row before. Structures have z from the clean slab's highest atom. Distances between copies leave out H. Only the last listed copy vibrates, with everything else still, and it needn't be a typical one.", "clean_face_in_rev-vdW-DF2": {"sides_Å": [[10.84, 0.0], [-5.42, 9.39]], "repeats_of_its_smallest_cell": 16, "work_function_eV": 5.3, "highest_atoms_Å": "Ru 0.01 1.56 -2.06; Ru -1.35 3.91 -2.06; Ru -2.70 6.26 -2.06; Ru -4.06 8.60 -2.06; Ru 2.72 1.56 -2.06; Ru 1.36 3.91 -2.06; Ru 0.01 6.26 -2.06; Ru -1.35 8.60 -2.06; Ru 5.43 1.56 -2.06; Ru 4.07 3.91 -2.06; Ru 2.72 6.26 -2.06; Ru 1.36 8.60 -2.06; Ru 8.14 1.56 -2.06; Ru 6.78 3.91 -2.06; Ru 5.43 6.26 -2.06; Ru 4.07 8.60 -2.06; Ru 1.36 0.78 0.00; Ru 0.00 3.13 0.00; Ru -1.35 5.48 0.00; Ru -2.71 7.82 0.00; Ru 4.07 0.78 0.00; Ru 2.71 3.13 0.00; Ru 1.36 5.48 0.00; Ru 0.00 7.82 0.00; Ru 6.78 0.78 0.00; Ru 5.42 3.13 0.00; Ru 4.07 5.48 0.00; Ru 2.71 7.82 0.00; Ru 9.49 0.78 0.00; Ru 8.13 3.13 0.00; Ru 6.78 5.48 0.00; Ru 5.42 7.82 0.00"}, "layers": [{"copies": 1, "per_nm²": 1.0, "each_further_copy_eV": {"rev-vdW-DF2": -1.72, "r²SCAN+rVV10": -1.84, "optB88-vdW": -1.6, "RPBE": -1.38, "range": "0.46 eV, 28% of their mean size (0.24 eV without RPBE)", "signs": "agree"}, "in_rev-vdW-DF2": {"copies_by_their_bonds": {"B to 3 Ru": 1}, "bonds_to_the_slab_Å": {"B–Ru": "2.11 to 2.12"}, "mean_bader_charge_e": -0.02, "work_function_eV": 5.36, "largest_move_of_a_slab_atom_Å": 0.11, "the_last_copy's_wavenumbers_cm-1": "307 310 441 449 489 2489", "structure_Å": "B 8.13 1.56 1.37; H 8.12 1.57 2.58"}}, {"copies": 4, "per_nm²": 3.9, "each_further_copy_eV": {"rev-vdW-DF2": -2.01, "r²SCAN+rVV10": -2.17, "optB88-vdW": -1.79, "RPBE": -1.62, "range": "0.55 eV, 29% of their mean size (0.38 eV without RPBE)", "signs": "agree"}, "mean_of_all_copies_eV": {"rev-vdW-DF2": -1.94, "r²SCAN+rVV10": -2.09, "optB88-vdW": -1.74, "RPBE": -1.56}, "in_rev-vdW-DF2": {"copies_by_their_bonds": {"B to 3 Ru; H to 1 Ru": 3, "B to 3 Ru": 1}, "bonds_to_the_slab_Å": {"B–Ru": "2.01 to 2.39", "H–Ru": "1.90"}, "to_the_nearest_other_copy_Å": "1.78", "contacts_of_bonding_length_between_copies": {"B–B": 3}, "mean_bader_charge_e": -0.07, "work_function_eV": 5.03, "largest_move_of_a_slab_atom_Å": 0.13, "the_last_copy_is_bonded": "B to 3 Ru; H to 1 Ru", "the_last_copy's_wavenumbers_cm-1": "377 513 547 629 849 1972", "structure_Å": "B -1.22 8.53 1.38; H -0.20 7.94 1.93; B -4.20 8.52 1.39; H -5.22 7.94 1.93; B -2.71 9.39 1.85; H -2.70 9.39 3.06; B 2.72 1.72 1.39; H 2.71 2.89 1.93"}}, {"copies": 6, "per_nm²": 5.9, "each_further_copy_eV": {"rev-vdW-DF2": -2.31, "r²SCAN+rVV10": -2.38, "optB88-vdW": -2.2, "RPBE": -2.07, "range": "0.31 eV, 14% of their mean size (0.18 eV without RPBE)", "signs": "agree"}, "mean_of_all_copies_eV": {"rev-vdW-DF2": -2.06, "r²SCAN+rVV10": -2.18, "optB88-vdW": -1.9, "RPBE": -1.73}, "in_rev-vdW-DF2": {"copies_by_their_bonds": {"B to 1 Ru": 3, "B to 3 Ru; H to 1 Ru": 3}, "bonds_to_the_slab_Å": {"B–Ru": "2.10 to 2.39", "H–Ru": "1.79"}, "to_the_nearest_other_copy_Å": "1.75", "contacts_of_bonding_length_between_copies": {"B–B": 9}, "mean_bader_charge_e": -0.09, "work_function_eV": 5.47, "largest_move_of_a_slab_atom_Å": 0.14, "the_last_copy_is_bonded": "B to 3 Ru; H to 1 Ru", "the_last_copy's_wavenumbers_cm-1": "506 507 599 736 1214 1739", "structure_Å": "B 8.59 2.87 2.44; H 7.90 3.26 3.33; B 9.49 1.30 2.43; H 9.49 0.51 3.33; B 0.10 1.51 1.48; H 1.23 0.85 1.80; B 8.04 1.51 1.49; H 6.91 0.86 1.81; B -0.45 2.87 2.43; H 0.24 3.26 3.33; B -1.35 4.02 1.49; H -1.35 5.33 1.81"}}, {"copies": 10, "per_nm²": 9.8, "each_further_copy_eV": {"rev-vdW-DF2": -1.74, "r²SCAN+rVV10": -1.82, "optB88-vdW": -1.59, "RPBE": -1.34, "range": "0.48 eV, 30% of their mean size (0.23 eV without RPBE)", "signs": "agree"}, "mean_of_all_copies_eV": {"rev-vdW-DF2": -1.93, "r²SCAN+rVV10": -2.04, "optB88-vdW": -1.77, "RPBE": -1.57}, "in_rev-vdW-DF2": {"copies_by_their_bonds": {"B to 3 Ru; H to 1 Ru": 4, "B to 1 Ru": 3, "B to 3 Ru": 3}, "bonds_to_the_slab_Å": {"B–Ru": "2.09 to 2.40", "H–Ru": "1.79 to 1.94"}, "to_the_nearest_other_copy_Å": "1.68 to 4.58", "contacts_of_bonding_length_between_copies": {"B–B": 10}, "mean_bader_charge_e": -0.06, "work_function_eV": 5.57, "largest_move_of_a_slab_atom_Å": 0.14, "the_last_copy_is_bonded": "B to 3 Ru", "the_last_copy's_wavenumbers_cm-1": "245 308 487 511 622 2522", "structure_Å": "B 9.49 1.29 2.45; H 9.50 0.49 3.34; B 8.04 1.50 1.49; H 6.91 0.87 1.79; B 0.09 1.50 1.49; H 1.22 0.86 1.80; B 5.48 4.70 1.66; H 6.04 5.00 2.68; B 8.59 2.85 2.45; H 7.90 3.25 3.34; B -0.45 2.86 2.44; H 0.25 3.25 3.34; B -1.35 4.02 1.50; H -1.38 5.31 1.80; B 4.05 3.83 1.46; H 3.02 3.27 1.96; B -1.37 8.59 1.39; H -1.41 8.58 2.60; B 2.71 6.33 1.48; H 2.54 6.34 2.67"}}, {"copies": 12, "per_nm²": 11.8, "each_further_copy_eV": {"rev-vdW-DF2": -1.92, "r²SCAN+rVV10": -2.04, "optB88-vdW": -1.69, "RPBE": -1.47, "range": "0.57 eV, 32% of their mean size (0.35 eV without RPBE)", "signs": "agree"}, "mean_of_all_copies_eV": {"rev-vdW-DF2": -1.93, "r²SCAN+rVV10": -2.04, "optB88-vdW": -1.76, "RPBE": -1.56}, "in_rev-vdW-DF2": {"copies_by_their_bonds": {"B to 3 Ru; H to 1 Ru": 6, "B to 3 Ru": 3, "B to 1 Ru": 3}, "bonds_to_the_slab_Å": {"B–Ru": "2.04 to 2.42", "H–Ru": "1.72 to 1.96"}, "to_the_nearest_other_copy_Å": "1.68 to 1.75", "contacts_of_bonding_length_between_copies": {"B–B": 12}, "mean_bader_charge_e": -0.07, "work_function_eV": 5.48, "largest_move_of_a_slab_atom_Å": 0.2, "the_last_copy_is_bonded": "B to 3 Ru", "the_last_copy's_wavenumbers_cm-1": "292 431 490 621 653 2529", "structure_Å": "B 8.13 1.56 1.48; H 7.00 0.91 1.86; B 0.12 1.53 1.49; H 1.24 0.87 1.78; B 5.51 4.63 1.67; H 6.06 4.96 2.69; B 4.09 3.75 1.47; H 3.04 3.22 1.97; B 8.64 2.89 2.47; H 7.94 3.29 3.36; B -0.40 2.90 2.44; H 0.31 3.30 3.32; B -1.48 8.53 1.34; H -2.50 7.95 1.87; B -1.33 4.03 1.49; H -1.34 5.33 1.78; B 9.54 1.33 2.47; H 9.54 0.53 3.36; B 5.36 -0.02 1.71; H 5.56 0.10 2.89; B 2.58 6.35 1.47; H 1.60 5.71 1.97; B 4.05 7.15 1.67; H 4.61 7.46 2.68"}}, {"copies": 16, "per_nm²": 15.7, "each_further_copy_eV": {"rev-vdW-DF2": -1.57, "r²SCAN+rVV10": -1.51, "optB88-vdW": -1.43, "RPBE": -1.05, "range": "0.52 eV, 37% of their mean size (0.14 eV without RPBE)", "signs": "agree"}, "mean_of_all_copies_eV": {"rev-vdW-DF2": -1.84, "r²SCAN+rVV10": -1.91, "optB88-vdW": -1.68, "RPBE": -1.43}, "in_rev-vdW-DF2": {"copies_by_their_bonds": {"B to 3 Ru": 16}, "bonds_to_the_slab_Å": {"B–Ru": "2.17 to 2.18"}, "to_the_nearest_other_copy_Å": "2.71", "mean_bader_charge_e": 0.13, "work_function_eV": 5.91, "largest_move_of_a_slab_atom_Å": 0.11, "the_last_copy's_wavenumbers_cm-1": "252 256 553 736 737 2595", "structure_Å": "B -1.35 8.60 1.62; H -1.35 8.60 2.81; B -1.35 3.91 1.62; H -1.35 3.91 2.81; B 2.72 6.26 1.62; H 2.71 6.26 2.81; B 1.36 8.60 1.62; H 1.36 8.60 2.81; B -2.70 6.26 1.62; H -2.71 6.26 2.81; B -4.06 8.60 1.62; H -4.06 8.60 2.81; B 4.07 3.91 1.62; H 4.07 3.91 2.81; B 0.01 1.56 1.62; H 0.00 1.56 2.81; B 4.07 8.60 1.62; H 4.07 8.60 2.81; B 8.14 1.56 1.62; H 8.14 1.56 2.81; B 2.72 1.56 1.62; H 2.71 1.56 2.81; B 5.43 6.25 1.62; H 5.42 6.26 2.81; B 5.43 1.56 1.62; H 5.42 1.56 2.81; B 6.78 3.91 1.62; H 6.78 3.91 2.81; B 0.01 6.25 1.62; H 0.00 6.26 2.81; B 1.36 3.91 1.62; H 1.36 3.91 2.81"}}, {"copies": 17, "per_nm²": 16.7, "each_further_copy_eV": {"rev-vdW-DF2": -1.27, "r²SCAN+rVV10": -1.4, "optB88-vdW": -0.98, "RPBE": -0.97, "range": "0.43 eV, 37% of their mean size (0.42 eV without RPBE)", "signs": "agree"}, "mean_of_all_copies_eV": {"rev-vdW-DF2": -1.81, "r²SCAN+rVV10": -1.88, "optB88-vdW": -1.64, "RPBE": -1.4}, "in_rev-vdW-DF2": {"copies_by_their_bonds": {"B to 3 Ru": 17}, "bonds_to_the_slab_Å": {"B–Ru": "2.08 to 2.28"}, "to_the_nearest_other_copy_Å": "1.85 to 2.64", "contacts_of_bonding_length_between_copies": {"B–B": 4}, "mean_bader_charge_e": 0.11, "work_function_eV": 5.77, "largest_move_of_a_slab_atom_Å": 0.25, "the_last_copy's_wavenumbers_cm-1": "279 285 561 736 753 2588", "structure_Å": "B 5.43 6.26 1.57; H 5.42 6.25 2.77; B 2.90 6.10 1.66; H 3.10 6.01 2.84; B 1.39 8.81 1.69; H 1.38 9.02 2.87; B 1.24 6.92 1.74; H 1.02 6.75 2.91; B 2.67 1.61 1.60; H 2.67 1.61 2.79; B -1.33 3.89 1.60; H -1.35 3.94 2.79; B -2.90 6.10 1.67; H -3.09 6.00 2.84; B 5.43 1.60 1.59; H 5.42 1.64 2.78; B 1.35 3.88 1.59; H 1.36 3.93 2.79; B -1.38 8.81 1.69; H -1.37 9.02 2.87; B 6.78 3.85 1.58; H 6.75 3.85 2.78; B -1.25 6.93 1.75; H -1.03 6.76 2.91; B 4.08 3.85 1.58; H 4.10 3.85 2.77; B 4.17 8.67 1.64; H 4.14 8.66 2.83; B 0.00 1.55 1.61; H 0.00 1.59 2.80; B 8.18 1.61 1.60; H 8.17 1.61 2.79; B -4.16 8.67 1.64; H -4.13 8.66 2.83"}}, {"copies": 18, "per_nm²": 17.7, "each_further_copy_eV": {"rev-vdW-DF2": -1.38, "r²SCAN+rVV10": -1.46, "optB88-vdW": -1.11, "RPBE": -1.0, "range": "0.46 eV, 37% of their mean size (0.35 eV without RPBE)", "signs": "agree"}, "mean_of_all_copies_eV": {"rev-vdW-DF2": -1.78, "r²SCAN+rVV10": -1.85, "optB88-vdW": -1.61, "RPBE": -1.38}, "in_rev-vdW-DF2": {"copies_by_their_bonds": {"B to 3 Ru": 18}, "bonds_to_the_slab_Å": {"B–Ru": "2.09 to 2.24"}, "to_the_nearest_other_copy_Å": "1.86 to 2.55", "contacts_of_bonding_length_between_copies": {"B–B": 6}, "mean_bader_charge_e": 0.1, "work_function_eV": 5.68, "largest_move_of_a_slab_atom_Å": 0.25, "the_last_copy's_wavenumbers_cm-1": "388 498 505 827 867 2577", "structure_Å": "B 1.42 2.31 1.77; H 1.63 2.19 2.94; B 5.19 10.84 1.68; H 5.00 10.74 2.85; B 1.34 4.17 1.68; H 1.33 4.39 2.85; B 8.14 1.58 1.56; H 8.13 1.57 2.76; B -1.14 8.46 1.68; H -0.96 8.35 2.85; B 4.09 4.17 1.68; H 4.10 4.38 2.86; B -2.71 6.13 1.63; H -2.71 6.18 2.82; B 4.03 8.58 1.56; H 3.99 8.56 2.75; B -1.46 3.97 1.63; H -1.42 3.95 2.82; B 6.89 3.98 1.63; H 6.85 3.95 2.82; B 5.44 6.25 1.57; H 5.43 6.25 2.76; B 1.41 8.58 1.56; H 1.43 8.56 2.75; B -4.28 8.46 1.68; H -4.46 8.35 2.86; B 4.00 2.31 1.77; H 3.80 2.19 2.94; B 5.66 1.45 1.68; H 5.85 1.35 2.85; B -0.01 6.25 1.56; H 0.00 6.26 2.76; B 2.72 6.31 1.56; H 2.71 6.35 2.75; B 2.71 0.08 1.77; H 2.71 0.31 2.94"}}, {"copies": 22, "per_nm²": 21.6, "each_further_copy_eV": {"rev-vdW-DF2": -0.49, "r²SCAN+rVV10": -0.54, "optB88-vdW": -0.2, "RPBE": -0.11, "range": "0.43 eV, 128% of their mean size (0.34 eV without RPBE)", "signs": "agree"}, "mean_of_all_copies_eV": {"rev-vdW-DF2": -1.55, "r²SCAN+rVV10": -1.61, "optB88-vdW": -1.35, "RPBE": -1.15}, "in_rev-vdW-DF2": {"copies_by_their_bonds": {"B to 3 Ru": 21, "B to 1 Ru": 1}, "bonds_to_the_slab_Å": {"B–Ru": "2.05 to 2.36"}, "to_the_nearest_other_copy_Å": "1.76 to 2.46", "contacts_of_bonding_length_between_copies": {"B–B": 17, "B–H": 2}, "mean_bader_charge_e": 0.07, "work_function_eV": 4.85, "largest_move_of_a_slab_atom_Å": 0.43, "the_last_copy_is_bonded": "B to 3 Ru", "the_last_copy's_wavenumbers_cm-1": "390 497 565 847 884 2554", "structure_Å": "B 5.48 1.15 1.69; H 5.54 0.91 2.86; B 7.16 4.07 1.69; H 7.40 4.14 2.86; B 1.14 8.46 1.59; H 0.97 8.35 2.76; B 5.27 3.22 2.72; H 5.90 2.85 3.65; B -1.34 4.18 1.59; H -1.33 4.38 2.76; B -0.09 0.05 1.67; H -0.22 0.13 2.85; B 4.06 2.36 1.72; H 4.05 2.79 2.99; B 5.41 4.69 1.72; H 5.03 4.49 2.99; B 1.08 2.18 1.73; H 0.95 2.10 2.91; B 4.07 7.36 1.73; H 4.08 7.52 2.91; B -1.37 8.45 1.52; H -1.36 8.47 2.71; B 2.44 6.44 1.73; H 2.17 6.55 2.89; B 2.69 1.26 1.75; H 2.76 0.99 2.92; B -0.12 6.33 1.53; H -0.13 6.33 2.72; B -3.87 8.49 1.61; H -3.70 8.39 2.78; B 5.68 6.43 1.75; H 5.94 6.51 2.92; B 2.80 4.65 1.84; H 3.01 4.52 3.01; B 1.07 4.05 1.73; H 0.83 4.23 2.89; B -2.58 6.35 1.52; H -2.60 6.33 2.71; B 7.89 1.70 1.68; H 7.63 1.85 2.83; B 2.82 9.28 1.70; H 2.96 9.24 2.89; B 9.64 2.31 1.70; H 9.75 2.21 2.89"}}, {"copies": 24, "per_nm²": 23.6, "each_further_copy_eV": {"rev-vdW-DF2": -0.38, "r²SCAN+rVV10": -0.38, "optB88-vdW": -0.25, "RPBE": -0.04, "range": "0.34 eV, 130% of their mean size (0.13 eV without RPBE)", "signs": "agree"}, "mean_of_all_copies_eV": {"rev-vdW-DF2": -1.45, "r²SCAN+rVV10": -1.51, "optB88-vdW": -1.26, "RPBE": -1.06}, "in_rev-vdW-DF2": {"copies_by_their_bonds": {"B to 3 Ru": 12, "B to 1 Ru": 5, "B to 3 Ru; H to 1 Ru": 3, "B to 2 Ru": 3, "no bond to the slab": 1}, "bonds_to_the_slab_Å": {"B–Ru": "2.03 to 2.62", "H–Ru": "1.70 to 1.73"}, "to_the_nearest_other_copy_Å": "1.66 to 2.17", "contacts_of_bonding_length_between_copies": {"B–B": 29, "B–H": 7}, "mean_bader_charge_e": 0.01, "work_function_eV": 4.47, "largest_move_of_a_slab_atom_Å": 0.32, "the_last_copy_is_bonded": "B to 3 Ru", "the_last_copy's_wavenumbers_cm-1": "327 440 563 922 985 2535", "structure_Å": "B 2.69 1.96 1.61; H 1.62 1.16 1.85; B 1.53 3.70 1.48; H 0.22 3.21 1.76; B -4.15 8.72 1.69; H -3.94 8.91 2.85; B 2.60 3.26 2.81; H 2.55 3.08 4.00; B 8.21 0.20 1.90; H 8.14 1.02 2.87; B 3.98 0.88 2.44; H 3.52 0.77 3.55; B 1.68 5.00 2.57; H 0.98 5.17 3.53; B 9.42 5.20 2.24; H 9.50 4.24 2.95; B 6.59 6.81 1.69; H 6.64 6.77 2.89; B 6.84 2.58 1.64; H 6.80 2.75 2.85; B -1.33 8.71 1.63; H -2.37 7.98 1.97; B 2.82 7.93 2.53; H 2.55 7.80 3.70; B 4.26 6.96 2.03; H 4.70 6.53 3.06; B 3.97 3.83 1.46; H 3.84 3.77 2.76; B -0.13 6.14 1.52; H -0.54 6.01 2.76; B 2.70 6.26 1.73; H 2.76 5.57 2.92; B 5.38 1.61 1.54; H 5.10 1.49 2.83; B -2.72 5.99 1.44; H -2.41 5.88 2.76; B -0.10 8.15 2.59; H -0.16 7.58 3.65; B 5.57 4.67 1.63; H 5.77 4.69 2.81; B 1.35 8.65 1.74; H 0.75 9.08 2.86; B 4.34 8.74 2.07; H 4.91 9.12 3.05; B 8.60 1.97 1.92; H 9.11 2.55 2.83; B -0.11 1.63 1.67; H 0.12 1.66 2.84"}}], "denser_layers": "The search stopped at our limit of 24 copies a nm². The last rows may lie past any real saturation.", "unevenness": "In rev-vdW-DF2 these counts lie above patches of a thinner and a denser layer: 4 (0.50 eV a cell), 10 (0.24 eV a cell). Either the copies gather into islands, or the cell or the search missed a lower arrangement.", "whether_the_methods_agree_on_further_copies": {"margin_eV": 0.05, "on_each_member's_sign": {"agree": 9, "disagree": 0, "too_close_to_tell": 1}, "on_each_pair's_order": {"agree": 41, "disagree": 0, "too_close_to_tell": 4}}, "run_times": ["a search for a fragment's layers with the learned potential PET-MAD (112 atoms): 2,091 s on 16 vCPUs (AMD EPYC).", "anneals by molecular dynamics, and relaxations with a learned potential, and not DFT, 10 runs (66 to 112 atoms): 65 to 109 s each on one shared H100.", "relaxations with a learned potential, and not DFT, 10 runs (66 to 112 atoms): 1 to 2 s each on one shared H100.", "rev-vdW-DF2 relaxation of a slab in our DFT code, 39 runs (64 to 112 atoms): 29 to 137 s each on 16 vCPUs (AMD EPYC).", "rev-vdW-DF2 single point on a slab in our DFT code, with a search for lower electronic states, 12 runs (64 to 112 atoms): 16 to 310 s each on 16 vCPUs (AMD EPYC).", "r²SCAN+rVV10 single point on a slab in our DFT code, with a search for lower electronic states, 11 runs (64 to 112 atoms): 104 to 215 s each on 16 vCPUs (AMD EPYC).", "optB88-vdW single point on a slab in our DFT code, with a search for lower electronic states, 11 runs (64 to 112 atoms): 32 to 75 s each on 16 vCPUs (AMD EPYC).", "RPBE single point on a slab in our DFT code, with a search for lower electronic states, 11 runs (64 to 112 atoms): 24 to 52 s each on 16 vCPUs (AMD EPYC).", "rev-vdW-DF2 force constants of an adsorbate by finite differences in our DFT code, 10 runs (66 to 112 atoms): 125 to 220 s each on 16 vCPUs (AMD EPYC)."]}